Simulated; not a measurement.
{"formula": "Ac3Ni2GaO9", "space_group": "P-3m1", "property": "band gap", "method": {"name": "HSE06, without phonons or spin–orbit coupling", "program": "dft", "known_error": "In our tests HSE06 and r²SCAN disagreed on which magnets are half-metals, as on Co₂MnSi and Co₂FeSi, and we have no test of one spin's gap against measurement."}, "notes": ["HSE06 exaggerates a metal's splitting of the spins, and can make a half-metal of one that really has no such gap, or no moments.", "The calculation keeps the crystal's symmetry, so it could miss a gap that needs orbitals or charges to order, or atoms to pair.", "The remaining notes are on the crystal's structure and ground state.", "r²SCAN+U can choose the wrong magnetic order, or give one to a crystal that really has none."], "caution": "The crystal's structure or ground state is in some doubt; see the notes after the results.", "structure": {"cell": {"a": 5.546, "c": 6.778}, "sites": [["Ni", "2d", "1/3", "2/3", 0.3329], ["Ga", "1a", 0, 0, 0], ["Ac", "1b", 0, 0, 0.5], ["Ac", "2d", "1/3", "2/3", 0.8316], ["O", "3f", 0.5, 0, 0.5], ["O", "6i", 0.1665, 0.8335, 0.1672]], "relaxed_in": "r²SCAN+U (U = 2.4 eV on Ni)", "starting_structure": "a calculated one from the Alexandria database"}, "values": {"band_gap_eV": 0.0, "gap_of_one_spin_eV": 3.73, "sizes_of_the_largest_moments_within_atomic_spheres_μB": {"Ni": 1.21, "O": 0.16}}, "ground_state": {"method": "r²SCAN+U", "program": "dft", "energy_above_hull_meV_per_atom": 12, "band_gap_eV": 0.0, "band_gap_with_spin_orbit_eV": 0.0, "magnetic_order": "ferromagnetic"}, "notes_on_the_results": {"notes": ["It is a half-metal in HSE06: the minority spin has a gap of 3.73 eV, with the Fermi level about 1.2 eV above the gap's lower edge.", "In r²SCAN+U it is a half-metal too.", "The remaining notes are on the crystal's structure and ground state.", "The Ni ions lie on a symmetry axis and, by a rough count from the net moment, may have their d level partly filled, and no run started from a Jahn–Teller distortion that alternates from ion to ion. So r²SCAN+U could have missed a gap that needs such a distortion, or an order of the orbitals or charges.", "The ground state's Fermi level lies about 1.5 eV below a gap of about 0.5 eV, with 2 holes between them for every 15 atoms.", "The crystal comes out as a metal with its U, which suits insulators: a U favours moments, and an order of charges or orbitals that would open a gap can be missed."]}, "run_times": {"this_property": ["HSE06 single point with band energies, 2 runs (15 atoms, 100 k-points, bands at 9 k-points, spin-polarised): 2.2 to 2.3 min each on 32 vCPUs (Intel Xeon).", "PBEsol+U single point, 6 runs (15 atoms, 18 k-points, spin-polarised): 16 to 26 s each on 4 vCPUs (Intel Xeon), summing to 2.2 min.", "PBEsol+U search for the lowest filling of the orbitals (15 atoms, 18 k-points, spin-polarised, light settings): 2.4 min on 4 vCPUs (Intel Xeon).", "Together these used 2.7 vCPU-hours."]}}